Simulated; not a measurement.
{"formula": "Ni7UO2(BO4)2(BO3)2", "space_group": "Pnnm", "property": "band gap", "method": {"name": "HSE06, without phonons or spin–orbit coupling, but for the values that name the coupling", "program": "dft", "known_error": "In our tests on 44 magnetic insulators of 3d metals, HSE06 missed the measured gap, mostly an edge of absorption, by 0.7 eV on average, and was usually too wide."}, "notes": ["That is with the moments along c, and is only an estimate, since a magnet's band edges may be other states in the two methods.", "Coordinates of k are in the reciprocal axes of the conventional cell.", "The remaining notes are on the crystal's structure and ground state.", "r²SCAN+U can choose the wrong magnetic order, or give one to a crystal that really has none."], "caution": "The crystal's structure or ground state is in some doubt; see the notes after the results.", "structure": {"cell": {"a": 4.504, "b": 20.228, "c": 5.869}, "sites": [["Ni", "2a", 0, 0, 0], ["Ni", "4g", 0.4995, 0.2364, 0], ["Ni", "8h", 0.0035, 0.8706, 0.2514], ["U", "2c", 0, 0.5, 0], ["B", "4g", 0.0407, 0.3066, 0], ["B", "4g", 0.4312, 0.0879, 0], ["O", "4g", 0.2539, 0.914, 0], ["O", "4g", 0.2522, 0.6749, 0], ["O", "4g", 0.2794, 0.1522, 0], ["O", "4g", 0.29, 0.4308, 0], ["O", "8h", 0.2016, 0.2949, 0.1987], ["O", "8h", 0.2071, 0.5512, 0.2953]], "relaxed_in": "r²SCAN+U (U = 2.4 eV on Ni and 1 eV on uranium)", "starting_structure": "a measured one from the Crystallography Open Database"}, "values": {"band_gap_eV": 2.32, "gap_type": "direct", "valence_top_at": "zone-boundary point k = (0.5, 0.5, 0.5)", "conduction_bottom_at": "zone-boundary point k = (0.5, 0.5, 0.5)", "least_direct_gap_eV": 2.32, "band_gap_with_spin_orbit_eV": 2.18, "sizes_of_the_largest_moments_within_atomic_spheres_μB": {"Ni": 1.7, "O": 0.13}}, "ground_state": {"method": "r²SCAN+U", "program": "dft", "energy_above_hull_meV_per_atom": 0, "band_gap_eV": 1.1, "band_gap_with_spin_orbit_eV": 0.96, "magnetic_order": "antiferromagnetic"}, "notes_on_the_results": {"notes": ["The conduction bands are as low at the zone-boundary point k = (0.5, 0.5, 0), to within 0.01 eV.", "The gap with spin–orbit coupling is HSE06's, less the 0.14 eV that the coupling takes from the gap in r²SCAN+U on this structure.", "The remaining notes are on the crystal's structure and ground state.", "The ground state's band edges weren't searched for again with spin–orbit coupling, so its gap with that may be too wide."]}, "run_times": {"this_property": ["HSE06 single point with band energies (56 atoms, 18 k-points, bands at 7 k-points, spin-polarised): 20 min on 32 vCPUs (AMD EPYC)."]}}